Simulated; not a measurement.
{"material": "amorphous SiO₂/largely crystalline HfO₂ with an oxide layer of Hg, at 3.6×10¹⁴ cations/cm²", "family": "thinner and thicker dipole layers between amorphous silica and largely crystalline hafnia", "design": {"dopant": "Hg", "codopant": null, "share": 50, "cations": 4}, "added_cations_1e14_per_cm2": {"Hg": 3.63}, "method": "Learned potentials made this structure. NEP89 quenched the two films, and PET-MAD relaxed them, and then, with every mass set to 25 u, melted the middle of the stack at 5000 K, held it at 3200 K for 4.5 ps, cooled it to 1400 K in 9 ps and then to 100 K, and relaxed it. r²SCAN at 500 eV (PAW, Γ point, dipole correction) then relaxed it for up to 12 steps, towards 0.12 eV/Å. Atoms tagged 0 stayed where the potentials put them, and those tagged 2 moved as one body. The undoped stacks' and crystalline oxides' values were calculated beforehand in the DFT code, with the same PAW files. A threshold shift is the vacuum step of a blank, which is the same stack with a layer of HfO₂, less this stack's. The blank's layer has as many cations as this one. What HSE06 adds to the blank is taken from a blank with eight. No cell was tested for whether bonds still join the silica to the hafnia.", "check_against_measurements": "At this dose the method failed its check. With La, Al and Y, mean shifts from the blank were 0.165 V off, where predicting no shift gives 0.166, though the three came out in the measured order. From the stack with no layer, which wasn't the check's zero, they were 0.05 V off. The measured values were interpolated or scaled from other doses, and the other elements and quantities are unchecked at this one. No measured shift was compared for Hg.", "limits": "There is no silicon channel, gate metal or fixed charge, and the layer was put at the interface by hand. The potentials have no explicit long-range electrostatics. PET-MAD's energies favour large dipoles more than r²SCAN's do, so it probably exaggerates differences between layers. The slab's free faces can set its gap. The melt's height is fixed by an assumed volume for each oxide, which the added thickness mostly repeats.", "note": "This is one small glass. Its step scatters from glass to glass by 0.6 to 1.2 V, depending on the layer, so only the mean of many is a prediction. A state's shares are as the DFT code divides it among the atoms, and another division would give other shares.", "zero_of_the_shifts": "The blank only adds HfO₂ to HfO₂, which should shift nothing, yet its vacuum step lies 0.21 ± 0.05 V from that of the stack with no layer, for an unknown cause. So the zero of these shifts is unsure by about that much, and those from the blank were mostly more negative than the measured ones.", "threshold_shift_of_all_cells_V": {"mean": -0.625, "standard_error": 0.087, "cells": 96, "mean_from_the_stack_with_no_layer": -0.365}, "r2SCAN": {"vacuum_step_hafnia_less_silica_eV": -1.044, "slab_gap_eV": 0.928, "highest_filled_state_shares": {"O": 0.85, "Si": 0.0, "Hf": 0.05, "Hg": 0.1}, "lowest_empty_state_shares": {"O": 0.44, "Si": 0.01, "Hf": 0.02, "Hg": 0.53}, "threshold_shift_V": 0.283, "largest_force_left_eV_per_angstrom": 0.812, "dopants": {"Hg": {"effective_coordination_number": 2.96, "oxygen_bond_angstrom": 2.184, "share_of_its_oxygens_on_Si": 0.08, "share_of_its_oxygens_on_Hf": 0.92}}, "Si_O_Si_bridges": 46, "oxygens_on_one_Si": 4, "O_O_bonds": 0}, "structure_from_the_learned_potentials": {"cell_angstrom": [10.5, 10.5, 28.0], "elements": "O Si O O O Si Si Si Si O O Si O O Si O O Si O O O Si O O O O O Si Si Si O O O O O Si O Si O Si O O O Si Si O O O Si Si O O Si O Si O O O O O O Si O O Si O O O O O O Si Hf O O Hf O Hf O Hf O O Hf O Hf O O O O O Hf Hf Hf O O Hf O O O Hf O Hf O Hf O O O O Hf Hf Hf Hf O Hf O O O Hf O O O O O Hf O Hf O O O O Hf O O O O Hf O O O O O Hf O O Hg O Hg O O O Hg Hg", "tags": "00010110100001111010110111100011010001011100000110011110100001100101011122221121112222111111222122112222111122111222211221212211111221112122221111111111", "positions_angstrom": [[9.705, 2.914, 5.323], [5.353, 4.503, 6.734], [2.316, 9.972, 5.848], [6.186, 3.647, 10.629], [0.91, 6.389, 7.664], [9.223, 6.216, 11.986], [5.166, 0.386, 13.035], [0.956, 6.766, 6.064], [1.648, 7.111, 11.679], [6.154, 0.969, 7.929], [7.594, 1.298, 5.761], [10.492, 2.656, 8.473], [0.578, 3.699, 7.378], [7.483, 8.603, 10.257], [4.955, 2.665, 11.041], [1.56, 7.28, 10.053], [2.071, 10.21, 10.415], [9.18, 1.547, 6.1], [5.318, 9.896, 9.918], [6.654, 5.392, 6.354], [1.141, 3.585, 11.673], [2.242, 10.018, 12.052], [1.204, 1.643, 8.851], [3.638, 0.102, 12.599], [0.195, 6.806, 12.295], [5.495, 1.822, 12.296], [8.139, 6.788, 13.0], [7.882, 5.614, 7.36], [3.874, 9.891, 6.384], [2.011, 6.292, 8.849], [9.237, 4.58, 12.079], [6.35, 6.241, 9.986], [5.508, 2.968, 6.217], [2.583, 5.818, 11.969], [10.183, 0.298, 5.75], [0.75, 9.684, 6.313], [4.953, 0.424, 5.682], [7.677, 7.153, 9.656], [9.308, 1.839, 7.698], [2.412, 4.436, 11.15], [10.014, 0.075, 10.066], [3.713, 3.576, 11.474], [0.666, 5.363, 5.241], [6.073, 1.426, 6.364], [3.725, 6.947, 6.547], [9.153, 5.271, 6.515], [5.13, 4.514, 8.355], [2.224, 4.832, 9.561], [10.063, 3.404, 11.364], [10.303, 4.247, 6.057], [4.221, 5.457, 6.089], [9.896, 3.406, 9.753], [0.943, 0.094, 9.316], [8.879, 10.063, 12.445], [6.314, 4.712, 9.447], [3.804, 10.355, 7.948], [7.527, 0.669, 10.574], [2.442, 7.147, 5.611], [4.506, 8.368, 6.31], [0.769, 9.697, 7.946], [0.193, 8.203, 5.847], [6.636, 9.828, 10.84], [6.107, 9.733, 12.357], [7.91, 7.113, 8.01], [4.909, 0.551, 8.898], [2.311, 8.409, 12.323], [7.689, 4.542, 8.581], [4.442, 1.831, 9.75], [3.37, 6.848, 8.143], [8.318, 0.164, 15.377], [8.953, 6.524, 10.404], [9.017, 0.575, 11.234], [0.921, 6.53, 22.32], [0.912, 2.528, 20.752], [0.921, 5.053, 20.936], [4.419, 1.276, 22.333], [9.686, 3.652, 19.106], [6.328, 10.334, 16.264], [2.67, 5.379, 22.752], [1.012, 2.496, 18.581], [5.36, 1.328, 17.252], [9.914, 8.54, 14.652], [6.168, 3.939, 21.226], [6.171, 0.128, 22.759], [0.917, 1.273, 22.332], [7.917, 10.306, 20.938], [8.111, 3.422, 16.982], [2.589, 3.837, 19.122], [2.682, 9.047, 19.166], [0.413, 0.606, 15.791], [2.492, 5.13, 17.151], [4.384, 2.534, 18.428], [7.919, 6.529, 22.323], [4.415, 7.776, 20.745], [0.919, 10.308, 20.931], [8.232, 7.561, 14.877], [2.668, 2.57, 22.707], [7.914, 2.529, 20.747], [2.648, 1.418, 18.186], [9.975, 10.382, 14.11], [6.171, 7.819, 22.7], [7.918, 1.277, 22.331], [4.42, 10.304, 20.944], [2.669, 3.937, 21.231], [9.968, 1.192, 18.435], [4.481, 9.269, 16.862], [8.116, 8.571, 16.846], [9.624, 8.808, 19.062], [6.168, 9.191, 21.228], [9.668, 9.194, 21.217], [9.548, 10.177, 17.129], [9.566, 4.902, 17.259], [6.163, 9.019, 19.177], [4.419, 6.524, 22.328], [2.662, 7.822, 22.698], [9.661, 2.573, 22.709], [7.914, 7.779, 20.738], [1.087, 7.83, 18.598], [0.886, 3.724, 16.975], [9.67, 5.384, 22.75], [4.418, 5.053, 20.937], [6.317, 8.286, 15.015], [9.669, 7.824, 22.688], [4.441, 8.108, 18.524], [4.415, 2.525, 20.747], [2.667, 9.19, 21.223], [0.65, 6.182, 17.55], [7.672, 0.484, 17.825], [5.942, 6.787, 17.961], [3.025, 6.003, 15.486], [7.738, 7.734, 18.613], [9.67, 0.129, 22.748], [6.169, 5.377, 22.751], [8.69, 5.863, 15.724], [2.984, 6.69, 18.32], [8.025, 2.291, 18.592], [2.664, 0.127, 22.751], [4.194, 3.98, 17.086], [7.918, 5.056, 20.935], [0.921, 7.778, 20.734], [6.166, 2.57, 22.702], [9.667, 3.941, 21.232], [6.232, 3.345, 19.11], [8.592, 6.013, 18.53], [4.63, 7.146, 15.131], [1.067, 0.169, 12.893], [6.394, 4.309, 14.154], [0.788, 9.025, 17.134], [5.439, 0.512, 14.592], [9.482, 2.001, 11.895], [2.518, 10.399, 16.464], [6.315, 4.862, 16.935]]}, "structure_after_r2SCAN": {"cell_angstrom": [10.5, 10.5, 28.0], "elements": "O Si O O O Si Si Si Si O O Si O O Si O O Si O O O Si O O O O O Si Si Si O O O O O Si O Si O Si O O O Si Si O O O Si Si O O Si O Si O O O O O O Si O O Si O O O O O O Si Hf O O Hf O Hf O Hf O O Hf O Hf O O O O O Hf Hf Hf O O Hf O O O Hf O Hf O Hf O O O O Hf Hf Hf Hf O Hf O O O Hf O O O O O Hf O Hf O O O O Hf O O O O Hf O O O O O Hf O O Hg O Hg O O O Hg Hg", "tags": "00010110100001111010110111100011010001011100000110011110100001100101011122221121112222111111222122112222111122111222211221212211111221112122221111111111", "positions_angstrom": [[9.705, 2.914, 5.323], [5.353, 4.503, 6.734], [2.316, 9.972, 5.848], [6.224, 3.626, 10.636], [0.91, 6.389, 7.664], [9.204, 6.221, 11.974], [5.181, 0.354, 13.033], [0.956, 6.766, 6.064], [1.66, 7.08, 11.659], [6.154, 0.969, 7.929], [7.594, 1.298, 5.761], [10.492, 2.656, 8.473], [0.578, 3.699, 7.378], [7.5, 8.578, 10.277], [4.996, 2.654, 11.074], [1.554, 7.275, 10.051], [2.088, 10.198, 10.404], [9.18, 1.547, 6.1], [5.337, 9.873, 9.893], [6.654, 5.392, 6.354], [1.174, 3.552, 11.673], [2.272, 9.979, 12.026], [1.204, 1.643, 8.851], [3.658, 0.068, 12.586], [0.197, 6.738, 12.25], [5.511, 1.808, 12.342], [8.118, 6.617, 13.061], [7.882, 5.614, 7.36], [3.874, 9.891, 6.384], [2.011, 6.292, 8.849], [9.26, 4.513, 12.115], [6.334, 6.224, 9.989], [5.508, 2.968, 6.217], [2.589, 5.794, 11.982], [10.183, 0.298, 5.75], [0.75, 9.684, 6.313], [4.953, 0.424, 5.682], [7.648, 7.135, 9.642], [9.308, 1.839, 7.698], [2.451, 4.419, 11.141], [10.038, 0.105, 10.086], [3.755, 3.58, 11.48], [0.666, 5.363, 5.241], [6.073, 1.426, 6.364], [3.725, 6.947, 6.547], [9.153, 5.271, 6.515], [5.13, 4.514, 8.355], [2.22, 4.83, 9.569], [10.121, 3.326, 11.343], [10.303, 4.247, 6.057], [4.221, 5.457, 6.089], [9.893, 3.403, 9.763], [0.957, 0.09, 9.306], [8.927, 9.978, 12.44], [6.313, 4.692, 9.445], [3.804, 10.355, 7.948], [7.548, 0.652, 10.614], [2.442, 7.147, 5.611], [4.506, 8.368, 6.31], [0.769, 9.697, 7.946], [0.193, 8.203, 5.847], [6.638, 9.812, 10.826], [6.119, 9.707, 12.347], [7.91, 7.113, 8.01], [4.909, 0.551, 8.898], [2.325, 8.372, 12.317], [7.689, 4.542, 8.581], [4.461, 1.802, 9.804], [3.37, 6.848, 8.143], [8.222, -0.643, 15.217], [8.91, 6.461, 10.411], [9.034, 0.533, 11.266], [0.782, 6.209, 22.318], [0.774, 2.207, 20.75], [0.782, 4.732, 20.934], [4.28, 0.955, 22.331], [9.498, 3.363, 19.042], [6.062, 10.048, 16.25], [2.532, 5.059, 22.75], [0.872, 2.171, 18.606], [5.125, 0.986, 17.315], [10.052, 8.118, 14.485], [6.03, 3.619, 21.224], [6.032, -0.193, 22.757], [0.779, 0.952, 22.33], [7.778, 9.986, 20.936], [7.961, 3.154, 16.832], [2.43, 3.536, 19.09], [2.539, 8.729, 19.146], [0.27, 0.28, 15.816], [2.388, 4.794, 17.15], [4.188, 2.189, 18.493], [7.781, 6.208, 22.321], [4.277, 7.456, 20.743], [0.78, 9.987, 20.929], [8.145, 7.632, 14.894], [2.529, 2.249, 22.705], [7.776, 2.209, 20.745], [2.46, 1.057, 18.262], [10.042, 9.981, 14.092], [6.033, 7.498, 22.698], [7.78, 0.957, 22.329], [4.281, 9.984, 20.942], [2.53, 3.617, 21.229], [9.795, 0.901, 18.44], [4.308, 8.958, 16.838], [8.168, 8.093, 16.896], [9.489, 8.53, 19.057], [6.03, 8.87, 21.226], [9.53, 8.873, 21.215], [9.437, 9.83, 17.18], [9.472, 4.601, 17.35], [6.035, 8.748, 19.133], [4.281, 6.203, 22.326], [2.524, 7.501, 22.696], [9.523, 2.253, 22.707], [7.776, 7.458, 20.736], [0.966, 7.493, 18.615], [0.742, 3.406, 16.978], [9.532, 5.064, 22.748], [4.28, 4.732, 20.935], [6.142, 8.13, 15.007], [9.531, 7.504, 22.686], [4.289, 7.814, 18.571], [4.277, 2.205, 20.745], [2.529, 8.87, 21.221], [0.529, 5.882, 17.487], [7.554, 0.237, 17.602], [5.817, 6.533, 17.942], [3.02, 5.682, 15.507], [7.609, 7.428, 18.672], [9.532, -0.191, 22.746], [6.031, 5.057, 22.749], [8.448, 5.631, 15.689], [2.864, 6.364, 18.315], [7.895, 1.974, 18.562], [2.526, -0.193, 22.749], [4.074, 3.622, 17.104], [7.78, 4.736, 20.933], [0.783, 7.458, 20.732], [6.027, 2.25, 22.7], [9.529, 3.621, 21.23], [6.112, 2.988, 19.083], [8.464, 5.703, 18.555], [4.557, 6.88, 15.171], [1.087, 0.094, 12.889], [8.506, 4.106, 14.251], [0.684, 8.68, 17.158], [5.438, 0.418, 14.604], [9.482, 1.979, 11.951], [2.396, 10.062, 16.514], [6.104, 4.554, 17.264]]}, "run_times": ["melt and quench of 2 cells with the learned potential PET-MAD, 64 runs (152 atoms): 1,968 to 5,319 s each on 4 vCPUs (AMD EPYC, Intel Xeon).", "r²SCAN relaxation, 122 runs (152 atoms): 125 to 1,780 s each on 16 vCPUs (AMD EPYC, Intel Xeon).", "HSE06 single point, 4 runs (152 atoms): 335 to 426 s each on 16 vCPUs (AMD EPYC)."]}